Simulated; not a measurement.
{"step": "TiF3* → TiF2* + F*", "face": "γ-TiAl(110)", "about": "Part of a network of reactions for the thermal atomic layer deposition of TiAl on itself. The slab was cut from the crystal at rev-vdW-DF2's lattice (a = 2.808, c = 4.064 Å), and is 8.4 Å thick, with its lowest 57% of atoms held and Al outermost. Its indices are those of the usual four-atom cell, whose a is √2 times that one. In rev-vdW-DF2 it had the lowest surface energy, by only 1 to 3%, of 8 endings of 5 low-index faces that aren't polar, each in its smallest cell, at chemical potentials midway between those of the film's equilibria with its two neighbouring solids. In rev-vdW-DF2's tests of this slab with Cl, CO and an adatom, a finer k-mesh than the energies' moved an energy of adsorption by up to 0.02 eV (1.3%), a wider cell (where the site was the same) by 0.02 eV (1.4%), and more held layers by 0.09 eV (6.0%), where the percentages are of those energies' mean size. The film is taken to be this form of the crystal, though it may grow in another, or be amorphous. The clean slab has no moment in rev-vdW-DF2, but r²SCAN+rVV10 has a magnetic state that is 5 meV an atom lower, which isn't used.", "method": "Plane-wave PAW DFT in our DFT code. rev-vdW-DF2 made the structures and vibrations, from starts that learned potentials proposed, and r²SCAN+rVV10, optB88-vdW and RPBE are single points on those structures. optB88-vdW is close kin to rev-vdW-DF2, so their agreement shows little, and RPBE has no dispersion, so it binds large fragments too weakly. A star marks what is adsorbed. Each fragment is alone in its cell on a clean face, where a film that grows is crowded and rough. Energies are electronic, with no zero-point energy unless they say so. The slab is Al48Ti36, with its lowest 48 atoms held, in a cell of 1.37 nm² by 25 Å, with a dipole correction. Its k-mesh is 2×2 shifted for structures and 3×3 for energies, which are extrapolated from a Gaussian smearing of 0.2 eV. Each energy had a search for lower electronic states. rev-vdW-DF2's also tested for a magnet, and the other methods have spin only where it found one. Wavenumbers are with the slab held still, so by the reduced mass the stretch of a bond to one of its atoms is too low, by up to about half where that atom is much the lighter. Reactants and products are each at their lowest found, and apart, from runs that aren't among those timed here. Atoms count as bonded within 1.22 times the sum of their covalent radii plus 0.1 Å, and hollows of different stacking aren't told apart.", "search": "The learned potential PET-MAD began 18 scans and 40 guesses with the bonds half made, and refined the lowest, which it also tried at 24 other places. Another learned potential climbed from 32 copies of the lowest tops. DFT tried 2 of the lowest paths, and a lower one may exist. Moves between sites and conformers are taken to be faster than the step. One calculator jumped between all these structures, which is the likely cause of any warning on its trajectory's energy.", "known_errors": ["Against 15 barriers of small molecules on Ru, Rh, Ir and NiAl, derived from measurements (three are those of functionals that match molecular beams, one of them RPBE), the mean absolute error was 0.41 eV (46% of the mean size) in rev-vdW-DF2, 0.50 (55%) in r²SCAN+rVV10, 0.35 (39%) in optB88-vdW and 0.16 (18%) in RPBE. On average rev-vdW-DF2 put the 7 from the gas 0.56 eV (77%) too low, the 5 splittings on the surface 0.29 eV (31%) too low and the 3 recombinations 0.28 eV (22%) too high. In rev-vdW-DF2, 29 differences between them of over 0.2 eV (0.87 on average) were 58% off, and 86% had the right sign. So rev-vdW-DF2 missed our pass mark (0.2 eV and 25%, with differences under 50% off and 85% right in sign). RPBE met it. Trends between faces are barely tested. No measured case had a halogen, a precursor or a large ligand, or was on Mo or a silicide.", "In all 26 whole reactions that were checked against tabulated enthalpies (of metal halides, carbonyls and RuO₄), all four methods put the way from the gaseous precursor to the film too far uphill, by a mean 1.6 to 1.9 eV a molecule (47% to 57% of the mean size). Their spread doesn't show this error, and how it's shared among the steps is unknown.", "A random 162 steps were searched again on PET-MAD alone, about three times as hard and from another seed. In rev-vdW-DF2 its top was over 0.1 eV lower (about 14% of a typical barrier) in 24, and that much higher in 11. Only 10 of the lower ones were converged saddles that lead to the products, and those were at most 0.5 eV lower.", "As a test of the program alone, VASP made r²SCAN+rVV10 single points on the same structures for 1099 steps of smaller fragments without spin. Its barriers differed from our DFT code's by a mean 0.004 eV (0.6% of their mean size), and by at most 0.03."], "outcome": "The top is a saddle that was converged on DFT's forces, with a negative curvature along its mode. DFT relaxations from its two sides gave the structures before and after it. Those could stop at 0.05 eV/Å, so either may be a shelf and no true minimum.", "top_above_the_reactants_eV": {"rev-vdW-DF2": 0.72, "r²SCAN+rVV10": 0.88, "optB88-vdW": 0.72, "RPBE": 0.64, "range": "0.24 eV, 32% of their mean size (0.16 eV without RPBE)"}, "reaction_energy_eV": {"rev-vdW-DF2": 0.47, "r²SCAN+rVV10": 0.57, "optB88-vdW": 0.47, "RPBE": 0.46, "range": "0.11 eV, 22% of their mean size (0.10 eV without RPBE)", "signs": "agree"}, "rates": {"about": "By transition-state theory, at kT/h over the highest in free energy of the top and the two sides, with no tunnelling, diffusion or count of equivalent paths. Where two fragments meet, a constant is per site, and is to be multiplied by both coverages. The adsorbate's atoms vibrate harmonically on a rigid slab, with imaginary modes and those under 50 cm⁻¹ raised to that, which understates the entropy of what is loosely bound.", "°C": [200, 300, 400], "forward": {"rev-vdW-DF2_zero_point_change_to_the_top_eV": -0.02, "rev-vdW-DF2_prefactor_over_the_top_at_300_°C_per_s": "1.1e+13", "log10_rate_constant_per_s": {"rev-vdW-DF2": [5.5, 6.9, 7.8], "r²SCAN+rVV10": [3.8, 5.5, 6.6], "optB88-vdW": [5.6, 6.9, 7.8], "RPBE": [6.4, 7.6, 8.4], "range": [2.6, 2.1, 1.8], "range_without_RPBE": [1.8, 1.4, 1.2]}}, "backward": {"rev-vdW-DF2_zero_point_change_to_the_top_eV": -0.01, "rev-vdW-DF2_prefactor_over_the_top_at_300_°C_per_s": "5.4e+12", "log10_rate_constant_per_s": {"rev-vdW-DF2": [10.1, 10.6, 10.9], "r²SCAN+rVV10": [9.4, 10.0, 10.4], "optB88-vdW": [10.2, 10.6, 11.0], "RPBE": [10.9, 11.2, 11.5], "range": [1.5, 1.2, 1.1], "range_without_RPBE": [0.8, 0.6, 0.6]}}}, "in_rev-vdW-DF2": {"apart": {"TiF3*": "Ti to 4 Al and 1 Ti; F to 1 Al (×3)", "TiF2*": "Ti to 4 Al and 1 Ti; F to 1 Al (×2)", "F*": "F to 2 Al"}, "along_the_path": {"before": {"eV_against_the_top_on_the_structures_mesh": -0.71, "parting_Ti1–F3_Å": 2.02, "bonded": "Ti to 4 Al and 1 Ti; F to 1 Al (×3)"}, "top": {"eV_against_the_top_on_the_structures_mesh": 0.0, "parting_Ti1–F3_Å": 3.17, "bonded": "Ti to 4 Al and 1 Ti; F to 1 Al (×2); F to 2 Al"}, "after": {"eV_against_the_top_on_the_structures_mesh": -0.16, "parting_Ti1–F3_Å": 3.63, "bonded": "Ti to 4 Al and 1 Ti; F to 1 Al (×2); F to 2 Al"}}, "at_the_top": {"bonds_to_the_slab_Å": {"Ti1–Ti(s)": [2.56], "Ti1–Al(s)": [2.76, 2.8, 2.8, 2.9], "F2–Al(s)": [1.92], "F3–Al(s)": [1.78, 2.41], "F4–Al(s)": [1.91]}, "own_bonds_Å": {"Ti1–F2": 1.97, "Ti1–F4": 1.97}, "bader_charge_e": -1.68, "bader_charges_e": {"Ti1": 0.98, "F2": -0.86, "F3": -0.95, "F4": -0.86}, "work_function_eV": {"clean": 4.29, "with_it": 4.39}, "d_band_centre_of_the_bonded_atoms_when_clean_eV": 1.13, "moment_of_the_cell_μB": 0.47, "largest_move_of_a_slab_atom_Å": 0.16, "wavenumbers_cm-1": "146i 97 111 127 148 169 195 261 271 434 444 499", "structure_Å": "Ti1 0.00 0.00 1.28; F2 -1.49 1.12 1.91; F3 -2.00 -2.45 1.55; F4 1.37 -1.28 1.88; Ti(s) -0.09 -0.08 -1.29; Al(s) -2.17 -1.49 0.06; Al(s) 2.05 -1.50 0.11; Al(s) -2.18 1.34 0.13; Al(s) 2.05 1.35 0.01; Al(s) -2.08 -4.30 0.01"}}, "doubts": ["Some of these results are doubtful; see the notes after them."], "notes_on_the_results": {"doubts": ["TiF3* has a moment, but r²SCAN+rVV10 would make the whole slab a magnet. So that method ran without spin, and its energy includes rev-vdW-DF2's change with spin, of -0.01 eV.", "TiF3* has a moment in RPBE that differs from rev-vdW-DF2's by over 2 μB, so that energy may include the slab's own magnetism.", "TiF2* has a moment, but r²SCAN+rVV10 would make the whole slab a magnet. So that method ran without spin, and its energy includes rev-vdW-DF2's change with spin, of -0.01 eV.", "TiF2* has a moment in RPBE that differs from rev-vdW-DF2's by over 2 μB, so that energy may include the slab's own magnetism.", "The top has a moment, but r²SCAN+rVV10 would make the whole slab a magnet. So that method ran without spin, and its energy includes rev-vdW-DF2's change with spin, of -0.04 eV.", "The top has a moment in RPBE that differs from rev-vdW-DF2's by over 2 μB, so that energy may include the slab's own magnetism."]}, "run_times": ["a search for a fragment's poses with the learned potential PET-MAD (88 atoms): 463 s on 16 vCPUs (AMD EPYC).", "a search for a step's saddles with the learned potential PET-MAD (88 atoms): 638 s on 16 vCPUs (Intel Xeon).", "rev-vdW-DF2 search for a saddle and its ends in our DFT code, with the learned potential PET-MAD choosing the steps (88 atoms): 717 s on 16 vCPUs (AMD EPYC).", "rev-vdW-DF2 relaxation of a slab in our DFT code (84 atoms): 24 s on 16 vCPUs (AMD EPYC).", "rev-vdW-DF2 single point on a slab in our DFT code, with a search for lower electronic states, 4 runs (84 to 88 atoms): 22 to 655 s each on 16 vCPUs (AMD EPYC, Intel Xeon).", "r²SCAN+rVV10 single point on a slab in our DFT code, with a search for lower electronic states, 2 runs (84 to 88 atoms): 85 to 132 s each on 16 vCPUs (AMD EPYC).", "optB88-vdW single point on a slab in our DFT code, with a search for lower electronic states, 2 runs (84 to 88 atoms): 35 to 323 s each on 16 vCPUs (AMD EPYC).", "RPBE single point on a slab in our DFT code, with a search for lower electronic states, 2 runs (84 to 88 atoms): 26 to 465 s each on 16 vCPUs (AMD EPYC).", "searches for saddles and their ends with a learned potential, and not DFT (88 atoms): 25 s on one shared H100.", "rev-vdW-DF2 force constants of an adsorbate by finite differences in our DFT code (88 atoms): 425 s on 16 vCPUs (AMD EPYC)."]}